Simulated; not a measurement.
{"formula": "Sc3AlO6", "space_group": "Cmc2_1", "property": "elastic stiffness", "method": {"name": "r²SCAN, from the stresses under strains of about 1% with the atoms relaxed, at 0 K", "program": "dft", "known_error": "In our tests of r²SCAN on semiconductors and insulators without moments, the bulk modulus was typically 6% from the measured one (167 crystals), and the shear modulus 4%, mostly too high (57)."}, "notes": ["The constants are the independent ones, in Voigt's notation, with x along a and y in the plane of a and b.", "The first three moduli are a polycrystal's, as Hill's means of Reuss's and Voigt's bounds, and they give the sound speeds and the Debye temperature. The hydrostatic bulk modulus is a single crystal's, in the limit of zero pressure. The minimum conductivity is Cahill's estimate of what vibrations alone would carry in the same solid fully disordered, at high temperature, and isn't the crystal's.", "An elastically stable crystal can still have unstable vibrations.", "The remaining notes are on the crystal's structure and ground state.", "The gap in r²SCAN is typically 20 to 30% too narrow, by our tests."], "caution": "The crystal's structure or ground state is in some doubt; see the notes after the results.", "structure": {"cell": {"a": 8.264, "b": 10.385, "c": 5.065}, "sites": [["Sc", "4a", 0, 0.1003, 0], ["Sc", "8b", 0.192, 0.3962, 0.0557], ["Al", "4a", 0, 0.3023, 0.585], ["O", "4a", 0, 0.2861, 0.2408], ["O", "4a", 0, 0.4574, 0.7288], ["O", "8b", 0.1595, 0.2305, 0.7631], ["O", "8b", 0.1618, 0.0227, 0.2779]], "relaxed_in": "r²SCAN", "starting_structure": "a calculated one from the Alexandria database"}, "values": {"bulk_modulus_GPa": 176, "shear_modulus_GPa": 75.8, "young_modulus_GPa": 199, "poisson_ratio": 0.31, "elastically_stable": true, "elastic_constants_GPa": {"C11": 354, "C12": 79.3, "C13": 101, "C22": 292, "C23": 98.2, "C33": 398, "C44": 66.8, "C55": 65.9, "C66": 34.9}, "density_g_per_cm3": 3.94, "hydrostatic_bulk_modulus_GPa": 174, "bulk_modulus_bounds_GPa": [174, 178], "shear_modulus_bounds_GPa": [66.9, 84.6], "universal_anisotropy_index": 1.3, "bulk_over_shear_modulus": 2.33, "young_moduli_along_x_y_z_GPa": [318, 259, 349], "linear_compressibilities_along_x_y_z_per_TPa": [1.87, 2.43, 1.44], "longitudinal_sound_speed_km_per_s": 8.39, "transverse_sound_speed_km_per_s": 4.39, "mean_sound_speed_km_per_s": 4.91, "debye_temperature_K": 659, "minimum_lattice_thermal_conductivity_W_per_m_K": 1.9}, "ground_state": {"method": "r²SCAN", "program": "dft", "energy_above_hull_meV_per_atom": 73, "magnetic_order": "none"}, "notes_on_the_results": {"notes": ["The remaining notes are on the crystal's structure and ground state.", "The crystal lies 73 meV per atom above another structure of this formula, one from Alexandria in space group R-3."]}, "run_times": {"this_property": ["r²SCAN relaxation in a fixed cell for the elastic constants, 7 runs (20 atoms, 90 k-points): from 14 s (2 steps) to 27 s (5 steps) on 16 vCPUs (AMD EPYC), summing to 2.8 min."]}}